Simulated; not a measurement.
{"formula": "ScZr4", "space_group": "Imma", "property": "Bader charges", "method": {"name": "r²SCAN, with Bader's analysis of the density", "program": "our DFT code", "known_error": "In our tests on over 100 crystals, our DFT code's and VASP's mean charges of an element differed by 0.01 e in the median, and by about 0.3 e at most, in perchlorates, where our DFT code's match a calculation with all the electrons."}, "notes": ["Sites are numbered by element in the order of the structure's list, and are given only where an element's atoms differ by 0.05 e or more.", "A Bader charge is not an oxidation state: in a salt it's usually smaller, and in an alloy it also counts how the atoms share the space.", "Our own script averages the atoms' charges, and gives any maximum of the density on a bond between two like atoms of a non-metal or metalloid to those atoms.", "Electrons between the atoms, as in an electride, count as an atom's unless the density has a maximum there."], "values": {"mean_charges_e": {"Sc": 1.26, "Zr": -0.32}, "charges_of_unlike_sites_e": {"Zr1": -0.26, "Zr2": 0.17, "Zr3": -0.59}, "mean_basin_volumes_Å3": {"Sc": 13.4, "Zr": 25.9}}, "structure": {"cell": {"a": 4.957, "b": 6.336, "c": 14.893}, "sites": [["Sc", "4e", 0, 0.25, 0.3921], ["Zr", "4a", 0, 0, 0], ["Zr", "4e", 0, 0.25, 0.604], ["Zr", "8h", 0, 0.0042, 0.7978]], "relaxed_in": "r²SCAN", "starting_structure": "a calculated one from the Alexandria database"}, "ground_state": {"method": "r²SCAN", "program": "our DFT code", "energy_above_hull_meV_per_atom": 50, "magnetic_order": "none"}, "run_times": {"this_property": ["Our DFT code, r²SCAN single point with Bader charges (10 atoms, 432 k-points): 42 s on 4 vCPUs (AMD EPYC)."]}}